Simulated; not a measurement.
{"formula": "Zn(H2PO2)2", "space_group": "Pmma", "property": "core-level shift in X-ray photoemission", "of": {"line": "O 1s", "reference": "IrO₂, in space group 136"}, "method": {"name": "r²SCAN without spin–orbit coupling, with a core electron taken out of one atom in a supercell of 44 atoms, and the valence electrons relaxed (ΔSCF). Our own script subtracts the reference crystal's result", "program": "VASP 6.6.1, with our DFT code and pydefect 0.10.1 for a charged supercell's images", "known_error": "In our tests on 16 lines of oxides with a gap, 11 shifts were 0.4 to 1.5 eV above the measured ones, by 1.1 on average, and the others, which were Ti's and those of the narrow-gap Bi₂O₂Se, were up to 0.8 below them."}, "notes": ["The hole leaves the supercell charged. The screening part includes a correction of +0.98 eV for its periodic images, with the electrons' permittivity of 2.7 that our DFT code gives in r²SCAN.", "Counted from the valence band's top, as the known error's measurements of such crystals are too, a shift tells as much of that top as of the atom's charge. Counted from the Fermi level, as most spectra are, the line would lie higher by up to that top's real distance from the conduction band. The top is r²SCAN's, whose error differs between kinds of state, so a small shift between two crystals with unlike tops may be the functional's.", "The sites of O are numbered as the structure lists them, and a value without a site is the mean over its atoms.", "A positive shift is a higher binding energy than the reference's. The initial-state part is from the level's depth in the ground state, and the screening part is positive where the hole is screened less well than in the reference. Satellites, vibrations and surfaces are left out.", "The level's depth is from the crystal's own cell, and the screening part from two runs of the supercell with the same settings, with the hole and without. There the hole's atom is a species of its own, and the others may have softer PAW files.", "The reference was calculated at its measured structure.", "The remaining notes are on the crystal's structure and ground state.", "The gap in r²SCAN+rVV10 is typically 20 to 30% too narrow, by our tests."], "values": {"binding_energy_from_the_valence_band_top_eV": 529.44, "binding_energy_shift_eV": -0.56, "initial_state_part_eV": -3.3, "screening_part_eV": 2.73, "binding_energy_from_the_valence_band_top_by_site_eV": {"O1": 529.14, "O2": 529.73}, "binding_energy_shift_by_site_eV": {"O1": -0.86, "O2": -0.27}, "initial_state_part_by_site_eV": {"O1": -3.62, "O2": -2.97}, "screening_part_by_site_eV": {"O1": 2.76, "O2": 2.7}, "counted_from": "the valence band's top", "reference_counted_from": "the Fermi level"}, "structure": {"cell": {"a": 6.372, "b": 5.358, "c": 7.234}, "sites": [["Zn", "2a", 0, 0, 0], ["H", "4j", 0.0736, 0.5, 0.2624], ["H", "4k", 0.25, 0.2074, 0.5], ["P", "2e", 0.25, 0, 0.6196], ["P", "2f", 0.25, 0.5, 0.1456], ["O", "4i", 0.0461, 0, 0.7271], ["O", "4k", 0.25, 0.2612, 0.0318]], "relaxed_in": "r²SCAN+rVV10", "starting_structure": "a calculated one from the Materials Project"}, "ground_state": {"method": "r²SCAN+rVV10", "program": "our DFT code", "energy_above_hull_meV_per_atom": 47, "magnetic_order": "none"}, "run_times": {"this_property": ["Our DFT code, r²SCAN DFPT permittivity and Born charges with their ground state (22 atoms, 48 k-points, further k-points of its own for the field's response): 16 s on 16 vCPUs (AMD EPYC).", "pydefect, image-charge correction: 2 s on 4 vCPUs (AMD EPYC).", "Its runs, timed or not, include those on its reference."]}}